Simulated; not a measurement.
{"formula": "BaCa2MnSe4", "space_group": "Cmcm", "property": "altermagnetism and spin splitting", "method": {"name": "r²SCAN+rVV10", "program": "dft", "known_error": "Its classing of a given order agreed with a second analysis for all 137 antiferromagnets in our tests, so it is as sure as the calculated order and structure."}, "notes": ["The remaining notes are on the crystal's structure and ground state.", "Without a U, the gap in r²SCAN+rVV10 of a compound with moments on an open d shell can be several times too narrow.", "r²SCAN+rVV10 can choose the wrong magnetic order, or give one to a crystal that really has none."], "structure": {"cell": {"a": 4.242, "b": 14.259, "c": 14.486}, "sites": [["Ba", "4c", 0, 0.1165, 0.25], ["Ca", "8f", 0, 0.3713, 0.0515], ["Mn", "4c", 0, 0.8446, 0.25], ["Se", "4a", 0, 0, 0], ["Se", "4c", 0, 0.4402, 0.25], ["Se", "8f", 0, 0.2643, 0.6176]], "relaxed_in": "r²SCAN+rVV10", "starting_structure": "a calculated one from the Alexandria database"}, "values": {"is_altermagnet": false, "largest_spin_moment_within_a_sphere_μB": 4.13}, "ground_state": {"method": "r²SCAN+rVV10", "program": "dft", "energy_above_hull_meV_per_atom": 34, "magnetic_order": "antiferromagnetic"}, "notes_on_the_results": {"notes": ["In the calculated order, spins are opposed in all of the Mn–Mn pairs at 4.24 Å. The real crystal's pattern can be another.", "It isn't an altermagnet, since a translation takes one spin's atoms to the other's, which makes the two spins' bands the same at every k-point. None of the orders that were searched is one."]}}